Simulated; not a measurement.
{"formula": "Sr3Fe2Ge3O12", "space_group": "Ia-3d", "property": "magnetic ground state among collinear orders", "method": {"name": "r²SCAN+U (U = 2.5 eV on Fe)", "program": "dft", "known_error": "On oxides and halides with a U in our tests, it told rightly whether a magnet has a net moment or is an antiferromagnet in 158 of 184, missed measured ordered moments by 0.3 μB on average, and gave an order to 10 of 11 that really have none. Its competing phases and elements may have used any of our builds. Put on one zero, their energies agreed within 0.13 meV per atom in nine of ten, but about one magnetic run in fifty ended in another state."}, "notes": ["The moments are spins alone, and a site's is that within a sphere whose radius is about 0.4 of its atom's shortest bond.", "In our tests on oxides, the gap in r²SCAN with a U missed measured ones by 0.5 eV on average, and was about as often too wide as too narrow."], "caution": "Some of these results are doubtful; see the notes after them.", "values": {"magnetic_order": "antiferromagnetic", "kind_of_order_is_decided_in_this_method": true, "net_moment_μB_per_formula_unit": 0.0, "site_moments_μB": {"Fe": [4.07, -4.07], "O": [0.08, -0.08]}, "list_of_orders": [{"order": "the ground state's order (spins opposed in half of the Fe–Fe pairs at 5.47 Å and all at 6.32 Å)", "energy_meV_per_magnetic_atom": -9.4}, {"order": "spins opposed in half of the Fe–Fe pairs at 5.47 Å and 2/3 at 6.32 Å", "energy_meV_per_magnetic_atom": -7.4}, {"order": "spins opposed in 5/8 of the Fe–Fe pairs at 5.47 Å and half at 6.32 Å", "energy_meV_per_magnetic_atom": -6.9}, {"order": "spins opposed in half of the Fe–Fe pairs at 5.47 Å and 7/12 at 6.32 Å", "energy_meV_per_magnetic_atom": -6.7}, {"order": "spins opposed in all of the Fe–Fe pairs at 5.47 Å and none at 6.32 Å", "energy_meV_per_magnetic_atom": -5.5}, {"order": "parallel spins", "energy_meV_per_magnetic_atom": 0}]}, "structure": {"cell": {"a": 12.639}, "sites": [["Sr", "24c", 0.125, 0, 0.25], ["Fe", "16a", 0, 0, 0], ["Ge", "24d", 0.375, 0, 0.25], ["O", "96h", 0.0379, 0.0472, 0.6505]], "relaxed_in": "r²SCAN+U (U = 2.5 eV on Fe)", "starting_structure": "a guess, made by putting other elements into another crystal's structure, and relaxing or resizing it with learned potentials"}, "ground_state": {"method": "r²SCAN+U", "program": "dft", "energy_above_hull_meV_per_atom": 0}, "notes_on_the_results": {"notes": ["By their coarse meshes of k-points, the list's energies can be several meV off.", "Spins are opposed in half of the Fe–Fe pairs at 5.47 Å and in all at 6.32 Å. The spins form (111) layers 1.8 Å apart, two up and two down.", "This is the lowest state found from 16 collinear starts. The list's distances and energies, per Fe, are from rougher runs with fewer k-points, on the structure relaxed from parallel spins. With the full k-points, and relaxed only where that promised a gain, this state lies 9.3 meV per Fe below parallel spins. Relaxing this order promised next to no gain, so its structure is the one to which the parallel start relaxed. The list leaves out further states, from −5.8 up."]}}